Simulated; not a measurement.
{"formula": "TiFeIr2", "space_group": "P4/mmm", "property": "magnetic ground state among collinear orders", "method": {"name": "r²SCAN", "program": "dft", "known_error": "On metals of V to Ni other than oxides and halides in our tests, it told rightly whether a magnet has a net moment or is an antiferromagnet in 82 of 96, made strong magnets' net moments 14% too large on average, and gave moments to 13 of 22 that have no magnetic order. Its competing phases and elements may have used any of our builds. Put on one zero, their energies agreed within 0.13 meV per atom in nine of ten, but about one magnetic run in fifty ended in another state."}, "notes": ["The moments are spins alone, and a site's is that within a sphere whose radius is about 0.4 of its atom's shortest bond.", "The values with spin–orbit coupling rest on a further run, with no atom moved and the spins started along c. All the others leave it out.", "r²SCAN puts the magnetic metals Cr, Fe and Co too low in energy beside many of their compounds, so one that has been made can seem unstable, most of all where that element is among its competing phases.", "Plain r²SCAN's moments in the antiferromagnetic metals that we tested were about right where the measured ones are large, but 1 to 2 μB too high where those are about 2 μB or less. Plain r²SCAN also gives moments, small or large, to many metals that have no magnetic order."], "caution": "Some of these results are doubtful; see the notes after them.", "structure": {"cell": {"a": 4.007, "c": 3.475}, "sites": [["Ti", "1a", 0, 0, 0], ["Fe", "1c", 0.5, 0.5, 0], ["Ir", "2e", 0, 0.5, 0.5]], "relaxed_in": "r²SCAN", "starting_structure": "a calculated one from the Alexandria database"}, "values": {"magnetic_order": "antiferromagnetic", "kind_of_order_is_decided_in_this_method": true, "net_moment_μB_per_formula_unit": 0.0, "site_moments_μB": {"Fe": [3.12, -3.12]}, "with_spin_orbit": {"sizes_of_spin_moments_μB": {"Fe": 3.12}}, "without_it_on_the_same_k_points": {"sizes_of_spin_moments_μB": {"Fe": 3.12}}, "list_of_orders": [{"order": "the ground state's order (spins opposed in none of the Fe–Fe pairs at 3.47 Å and all at 4.03 Å)", "energy_meV_per_magnetic_atom": -149}, {"order": "spins opposed in all of the Fe–Fe pairs at 3.47 Å and none at 4.03 Å", "energy_meV_per_magnetic_atom": -89}, {"order": "spins opposed in half of the Fe–Fe pairs at 3.47 Å and all at 4.03 Å", "energy_meV_per_magnetic_atom": -25}, {"order": "spins opposed in none of the Fe–Fe pairs at 3.47 Å and half at 4.03 Å", "energy_meV_per_magnetic_atom": -24}, {"order": "parallel spins", "energy_meV_per_magnetic_atom": 0}]}, "ground_state": {"method": "r²SCAN", "program": "dft", "energy_above_hull_meV_per_atom": 11}, "notes_on_the_results": {"notes": ["By their coarse meshes of k-points, the list's energies can be several meV off.", "Spins are parallel out to 3.48 Å, and opposed in all of the Fe–Fe pairs at 4.01 Å and in all at 5.30 Å. The spins form alternating (110) layers, 2.8 Å apart.", "This is the lowest state found from 11 collinear starts. The list's distances and energies, per Fe, are from rougher runs with fewer k-points, on the structure relaxed from parallel spins. With the two compared states relaxed and with the full k-points, this state lies 153 meV per Fe below parallel spins. The list leaves out further states, from −9.0 up."]}}